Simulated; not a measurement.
{"formula": "Cu3V2F12·12H2O", "space_group": "P-1", "property": "effective masses", "method": {"name": "r²SCAN+U without spin–orbit coupling or phonons, as the bare bands' conductivity masses, averaged over each edge's carriers at 300 K", "program": "The DFT code and BoltzTraP2 26.3.1"}, "notes": ["A carrier's mass is the harmonic mean over directions.", "The distance to the next band is the least at one k-point, among the states within 0.1 eV of the edge.", "A density-of-states mass is that of one band with both spins which would hold as many carriers.", "The moments are held in their order, which a real crystal may have lost at 300 K. Another order, even of nearly the same energy, can halve or double a heavy mass.", "Values are capped at 50 mₑ. A heavier mass is only rough, and the interpolation's noise can make it far too light.", "These masses can depend strongly on the U, and with the same U two codes differed by a quarter in one of our tests. Real carriers in such a crystal may hop as small polarons, which are left out.", "Coordinates of k are in the reciprocal axes of the conventional cell.", "The remaining notes are on the crystal's structure and ground state.", "r²SCAN+U can choose the wrong magnetic order, or give one to a crystal that really has none."], "caution": "Some of these results are doubtful; see the notes after them.", "values": {"electron_mass_mₑ": "over 50", "electron_masses_by_direction_mₑ": {"at 9° from [1−10]": 43, "at 9° from [11−1]": "over 50", "at 13° from [111]": "over 50"}, "electron_density_of_states_mass_mₑ": 15, "effective_density_of_conduction_states_at_300_K_per_cm3": 1.5e+21, "conduction_bottom_at": "zone-boundary point k = (0.5, 0.5, 0.5)", "distance_to_the_next_conduction_band_of_its_spin_eV": 0.0, "distance_to_the_conduction_bottom_of_the_other_spin_eV": 2.24, "hole_mass_mₑ": 15, "hole_masses_by_direction_mₑ": {"along b": 4.9, "normal to the ab plane": "over 50", "normal to the bc plane": "over 50"}, "hole_density_of_states_mass_mₑ": 9.2, "effective_density_of_valence_states_at_300_K_per_cm3": 7e+20, "valence_top_at": "zone-boundary point k = (0.5, 0, 0)", "distance_to_the_next_valence_band_of_its_spin_eV": 0.17, "distance_to_the_valence_top_of_the_other_spin_eV": 1.59}, "structure": {"cell": {"a": 7.455, "b": 7.535, "c": 8.069, "alpha": 88.41, "beta": 90, "gamma": 86.58}, "sites": [["Cu", "1a", 0, 0, 0], ["Cu", "1e", 0.5, 0.5, 0], ["Cu", "1f", 0.5, 0, 0.5], ["V", "1d", 0.5, 0, 0], ["V", "1g", 0, 0.5, 0.5], ["O", "2i", 0.0105, 0.7586, 0.9083], ["O", "2i", 0.096, 0.923, 0.2155], ["O", "2i", 0.2546, 0.0194, 0.5805], ["O", "2i", 0.262, 0.466, 0.8989], ["O", "2i", 0.4037, 0.4252, 0.216], ["O", "2i", 0.4669, 0.7492, 0.4508], ["H", "2i", -0.0047, 0.7593, 0.787], ["H", "2i", 0.1027, 0.794, 0.2401], ["H", "2i", 0.1118, 0.674, 0.9336], ["H", "2i", 0.1706, 0.1043, 0.5207], ["H", "2i", 0.2181, 0.9646, 0.2273], ["H", "2i", 0.221, 0.3484, 0.9265], ["H", "2i", 0.2514, 0.0493, 0.6986], ["H", "2i", 0.2658, 0.4741, 0.7756], ["H", "2i", 0.2864, 0.4841, 0.2416], ["H", "2i", 0.3781, 0.6838, 0.5123], ["H", "2i", 0.392, 0.2953, 0.223], ["H", "2i", 0.4266, 0.333, 0.5569], ["F", "2i", 0.0477, 0.2654, 0.4188], ["F", "2i", 0.0848, 0.5892, 0.2896], ["F", "2i", 0.2542, 0.4947, 0.5835], ["F", "2i", 0.2786, 0.0953, 0.8948], ["F", "2i", 0.3958, 0.7787, 0.0301], ["F", "2i", 0.4011, 0.0776, 0.2217]], "relaxed_in": "r²SCAN+U (U = 1 eV on V)", "starting_structure": "a measured one from the Crystallography Open Database"}, "ground_state": {"method": "r²SCAN+U", "program": "dft", "energy_above_hull_meV_per_atom": 0, "magnetic_order": "ferrimagnetic", "kind_of_order_is_decided_in_this_method": false}, "notes_on_the_results": {"notes": ["The conduction band comes within 0.02 eV of its bottom at Γ too.", "Electrons, whose edge lies at the zone-boundary point k = (0.5, 0.5, 0.5): 43.2 mₑ at 9° from [1−10], 100 at 9° from [11−1] and 220 at 13° from [111], with a harmonic mean of 80. Their band comes within 0.02 eV of that edge at Γ, where the gap counts as direct. Their density-of-states mass, that of one band with both spins which would hold as many carriers as all their valleys do, is 15.1 mₑ. At the edge's own wavevector, the next band of its spin lies 0.08 eV higher. Among the states within 0.1 eV of the edge, that vertical distance falls to zero. The other spin's edge lies about 2.24 eV higher.", "The valence band comes within 0.02 eV of its top at Γ too.", "Holes, whose edge lies at the zone-boundary point k = (0.5, 0, 0): 4.87 mₑ along b, 1200 normal to the ab plane and 12000 normal to the bc plane, with a harmonic mean of 14.5. Their band comes within 0.02 eV of that edge at Γ, where the gap counts as direct. Their density-of-states mass, that of one band with both spins which would hold as many carriers as all their valleys do, is 9.16 mₑ. At the edge's own wavevector, the next band of its spin lies 0.28 eV lower. Among the states within 0.1 eV of the edge, that vertical distance falls to about 0.17 eV. The other spin's edge lies about 1.59 eV lower.", "The gap of these bands, 0.53 eV, is well under HSE06's, 2.96, but HSE06 can overstate the gaps of such compounds, so either may be the nearer.", "The real crystal may be a metal, without these band edges.", "The remaining notes are on the crystal's structure and ground state.", "The magnetic order is undecided, since the lowest states are too close to rank with confidence.", "The crystal has moments on Cu, which has no U, and in our tests on such compounds the gap in r²SCAN+U was typically a third of HSE06's."], "on_the_method": {"known_error": "We have no test on magnets or on bands as narrow as its electrons' and holes', whose masses depend strongly on the functional and the U, and whose real carriers often hop as small polarons."}}, "run_times": {"this_property": ["r²SCAN+U single point with band energies, 4 runs (53 atoms, 96 k-points, spin-polarised): from 83 s (bands at 61 k-points) to 2.7 min (bands at 320 k-points) on 16 vCPUs (AMD EPYC), summing to 8.0 min.", "BoltzTraP2, band interpolation and Boltzmann transport (53 atoms, 7 bands, 275 irreducible k-points): 5 s on 4 vCPUs (AMD EPYC).", "Together these used 2.1 vCPU-hours."]}}